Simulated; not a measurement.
{"formula": "TlAcI", "space_group": "R-3m", "property": "orbital make-up of the electronic states", "method": {"name": "r²SCAN+rVV10, with Löwdin's projections of the states", "program": "our DFT code", "known_error": "In our tests on 61 crystals, our DFT code and VASP agreed within 0.05 eV on a centre and 1 point on a share nine times in ten, but another choice of orbitals often changes a share by 10 to 60% of itself, and typically moves a centre by 0.1 eV, or by 0.3 for an early metal's d and 0.7 for a metal's p."}, "notes": ["Our DFT code projects the states on free atoms' orbitals, made orthogonal by Löwdin's method, and our own script averages over energy, so counts and shares are approximate.", "A shell's centre is the mean energy of the middle 80% of its filled states, over all its element's atoms, and its marks are the means around their 10% and 90% points. Its count includes its share of the bonds, so a formally empty shell has one too.", "Energies are from the valence-band top, and states are counted down to −12 eV, or −17 for Tl 6s, Tl 6p, Ac 6d and I 5p. A shell may have gaps between its marks, so its centre is a mean and needn't be a level. Weight in a distant band can pull a mark far out, and the centre too.", "The shares of the highest filled and the lowest empty state are means over any states that are degenerate with them. Those within 0.3 eV can differ, since a flatter band nearby can outweigh that state.", "The rest of the states lies in shells that aren't named, such as most elements' outer s, or in no orbital, as between the atoms. Most metals' empty p shells aren't projected on, so their neighbours' counts and shares take in part of that weight.", "The d shell of Ac is wide enough to take in part of the neighbours' states, so its weight in the filled states can be too high.", "The f shell of Ac is empty in the free atom, so its count is mixed in from other states, and its weight in the filled states depends much on the projection.", "r²SCAN puts the empty f levels of Ac too low, so their share of the lowest empty states can be too high.", "These states are calculated without spin–orbit coupling, which would split I 5p and Tl 6p.", "The remaining notes are on the crystal's structure and ground state.", "Without spin–orbit coupling, the gap in r²SCAN+rVV10 of a halide of Tl or Pb is typically about 10% too narrow.", "With spin–orbit coupling a gap in r²SCAN+rVV10 is usually too narrow, so it needn't be nearer the real one than the gap without."], "structure": {"cell": {"a": 4.817, "c": 35.47}, "sites": [["Tl", "6c", 0, 0, 0.1515], ["Ac", "6c", 0, 0, 0.4357], ["I", "6c", 0, 0, 0.2877]], "relaxed_in": "r²SCAN+rVV10", "starting_structure": "a calculated one from the Alexandria database"}, "values": {"filled_shells": {"Tl 6s": {"electrons_per_atom": 1.2, "centre_eV": -6.74, "lower_mark_eV": -9.3, "upper_mark_eV": -4.0}, "Tl 6p": {"electrons_per_atom": 2.1, "centre_eV": null, "lower_mark_eV": null, "upper_mark_eV": -0.8}, "Ac 6d": {"electrons_per_atom": 2.0, "centre_eV": null, "lower_mark_eV": null, "upper_mark_eV": -0.6}, "Ac 5f": {"electrons_per_atom": 0.3, "centre_eV": -3.09, "lower_mark_eV": -6.6, "upper_mark_eV": -0.7}, "I 5p": {"electrons_per_atom": 5.2, "centre_eV": -4.1, "lower_mark_eV": -4.7, "upper_mark_eV": -3.5}}, "shares_within_0.3_eV_of_the_valence_band_top_percent": {"Ac 6d": 56, "Tl 6p": 25, "I 5p": 7, "Ac 5f": 7, "the rest": 5}, "shares_within_0.3_eV_of_the_conduction_band_bottom_percent": {"Ac 6d": 81, "Tl 6p": 6, "Ac 5f": 3, "I 5p": 3, "Tl 6s": 1, "the rest": 7}, "shares_of_the_highest_filled_state_percent": {"Ac 6d": 59, "Tl 6p": 20, "I 5p": 11, "Ac 5f": 7, "the rest": 3}, "shares_of_the_lowest_empty_state_percent": {"Ac 6d": 85, "Tl 6p": 6, "I 5p": 1, "Ac 5f": 1, "the rest": 6}}, "ground_state": {"method": "r²SCAN+rVV10", "program": "our DFT code", "energy_above_hull_meV_per_atom": 0, "magnetic_order": "none"}, "notes_on_the_results": {"notes": ["Part of Tl 6p lies far down, among the s bands, which pull its lower mark down to −10.0 eV, and can pull its centre too, which comes out at −2.37 eV, so neither is given as a value.", "Part of Ac 6d lies far down, among the s bands, which pull its lower mark down to −10.0 eV, and can pull its centre too, which comes out at −3.02 eV, so neither is given as a value."]}, "run_times": {"this_property": ["Our DFT code, r²SCAN+rVV10 single point with density of states (6 atoms, 7×7×7 k-mesh, 14×14×14 k-mesh for the density of states): 17 s on 16 vCPUs (AMD EPYC)."]}}